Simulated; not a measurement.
{"formula": "Mg3TeO6", "space_group": "R3", "property": "point defect", "of": {"defect": "Ho on Mg's site", "site": ["Mg", "3a", 0, 0, 0.4938]}, "method": {"name": "HSE06 supercell at one k-point, with the atoms held where r²SCAN left them after a search in PBEsol, and corrected for its size, with the 4f electrons of Ho held in the core, as many as Ho³⁺ has", "program": "VASP 6.6.1, with our DFT code for the band gap and the permittivities, and pydefect 0.10.1 for the correction", "known_error": "This sort of defect wasn't checked systematically, but donors' levels deeper than 0.1 eV were 0.3 eV from measured ones on average, and anion vacancies' 0.5 eV; any level at which the 4f shell of Ho gains or loses an electron is missing, and so is any charge that needs one."}, "notes": ["VASP then ran HSE06 on three of the defect's structures and on the perfect cell, with the atoms held. Those are the states that were stable in r²SCAN or might become so, and the hybrid hasn't tested any other charge. The valence-band top is the perfect cell's highest level, moved by r²SCAN's step from its k-point to the true top, and the gap of 5.0 eV is HSE06's by our DFT code. These values leave out spin–orbit coupling, which hardly changes the ground state's gap.", "The 4f electrons of Ho are held in the core, so any band edge, level or trapping that they would bring is left out.", "This Ho has its usual valence at a charge of +1, so at −1 the last electrons may be trapped on the host's atoms beside it. Only the nearest neighbours are listed, so longer bonds may be left out.", "The remaining notes are on the crystal's structure and ground state.", "The gap in r²SCAN is typically 20 to 30% too narrow, by our tests."], "caution": "Some of these results are doubtful; see the notes after them.", "structure": {"cell": {"a": 5.146, "c": 13.839}, "sites": [["Mg", "3a", 0, 0, 0], ["Mg", "3a", 0, 0, 0.2104], ["Mg", "3a", 0, 0, 0.4938], ["Te", "3a", 0, 0, 0.6991], ["O", "9b", 0.0352, 0.6983, 0.7698], ["O", "9b", 0.0451, 0.372, 0.2761]], "relaxed_in": "r²SCAN", "starting_structure": "a calculated one from the Open Quantum Materials Database"}, "values": {"host_band_gap_eV": 5.04, "stable_charges": null, "transition_levels": [{"charges": "+1/-1", "above_valence_band_eV": null, "below_conduction_band_eV": null}]}, "ground_state": {"method": "r²SCAN", "program": "our DFT code", "energy_above_hull_meV_per_atom": 10, "magnetic_order": "none"}, "notes_on_the_results": {"notes": ["Charges from +1 to −1 were calculated, in a supercell of 80 atoms whose images lie 10.3 Å apart. There, at one mean-value k-point, away from Γ, VASP relaxed 13 defect structures with PBEsol, and then, with r²SCAN, the best at each charge that the defect held. A relaxation stops, often at its first step in the second functional, once it is predicted to gain under 4 meV more in the first or 8 meV in the second, and that gain is counted. One that runs out of steps may have up to 50 meV left. The size correction (after Kumagai and Oba) uses a static permittivity of 8.3 to 10.4 by axis. Of three sites it is on the one that is lowest at a charge of +1, by 0.06 and 0.29 eV in PBEsol. Its other charges were started only there, and on another site its levels may differ.", "As the Fermi level rises through the gap, the defect's charge seems to go from +1 to −1. (+1/−1) isn't settled: at a charge of 0, the study in r²SCAN, with self-interaction taken out, traps its electron, and the hybrid binds it less than that study does, and by under 0.6 eV if at all, on a structure from that study. Whatever that state's energy, the charges +1 and −1 cross 4.54 eV above the valence-band top and 0.50 eV below the conduction-band bottom, so the donor level is at least that deep. The charge of −1 may not be stable at all, since the state at a charge of 0 may lie lower.", "Counting from the valence-band top, the study from r²SCAN's energies, in the same gap, has (+1/0) at 3.90 eV. That study's energy at a charge of 0 isn't plain r²SCAN's, whose self-interaction tends to spread a carrier. The trapped electron's energy is taken from its orbital, as calculated in the same structure without that carrier. Not all of that study's levels are settled.", "At a charge of +1, it has 6 O at 2.15 to 2.35 Å, where Mg had 6 O at 2.05 to 2.19 Å. At a charge of −1, it has 6 O at 2.20 to 2.23 Å, where Mg had 6 O at 2.05 to 2.19 Å.", "With self-interaction taken out, the study in r²SCAN traps an electron 1.13 eV from the conduction-band bottom, at a charge of 0. Methods can differ by half an eV or more on such a carrier, even on one structure.", "These further numbers aren't settled. A state at a charge of 0 isn't counted, since a carrier is bound less than in r²SCAN with its self-interaction taken out. If it is counted, then by HSE06's own states, at +1, 0 and −1, the metastable (+1/0) lies 0.43 eV below the conduction-band bottom.", "No starting structure put a second electron into the first one's distortion, so a state with two may lie lower than any here, which would deepen its level or add one.", "HSE06 often makes so wide a gap too narrow, by a few tenths of an eV or, in the widest, by over 2 eV, so levels may lie further from one edge or both than is given, and one just inside the true gap may be missed.", "The remaining notes are on the crystal's structure and ground state.", "The crystal lies 10 meV per atom above another structure of this formula, one from the Materials Project in space group R-3."]}, "run_times": {"this_property": ["Our DFT code, r²SCAN single point (10 atoms, 98 k-points): 8 s on 4 vCPUs (Intel Xeon).", "Our DFT code, HSE06 single point with band energies (10 atoms, 4×4×4 k-mesh, bands at 2 k-points): 26 s on 16 vCPUs (Intel Xeon).", "Our DFT code, r²SCAN single point with band energies (10 atoms, 6×6×6 k-mesh, bands at 4 k-points): 10 s on 4 vCPUs (Intel Xeon).", "Our DFT code, r²SCAN DFPT Γ-point phonons, permittivity and Born charges with their ground state (10 atoms, 98 k-points, further k-points of its own for the field's response): 26 s on 16 vCPUs (Intel Xeon).", "pydefect, finite-size charge corrections, 18 runs: 2 to 3 s each on 4 vCPUs, summing to 45 s.", "Its runs, timed or not, include those on the perfect crystal, and the semilocal search for the defect's structures."]}}